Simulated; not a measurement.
{"formula": "BaYbCdSb2", "space_group": "Cmc2_1", "property": "Bader charges", "method": {"name": "r²SCAN+rVV10, with Bader's analysis of the density", "program": "our DFT code", "known_error": "In our tests on over 100 crystals, our DFT code's and VASP's mean charges of an element differed by 0.01 e in the median, and by about 0.3 e at most, in perchlorates, where our DFT code's match a calculation with all the electrons."}, "notes": ["Sites are numbered by element in the order of the structure's list, and are given only where an element's atoms differ by 0.05 e or more.", "A Bader charge is not an oxidation state: in a salt it's usually smaller, and in an alloy it also counts how the atoms share the space.", "Our own script averages the atoms' charges, and gives any maximum of the density on a bond between two like atoms of a non-metal or metalloid to those atoms.", "Electrons between the atoms, as in an electride, count as an atom's unless the density has a maximum there.", "The values leave out spin–orbit coupling.", "The remaining notes are on the crystal's structure and ground state.", "r²SCAN binds trivalent Yb too weakly, by about 0.6 eV for each Yb atom beyond its usual error, and divalent YbCl₂ by 0.4, in our tests against measurement."], "caution": "The crystal's structure or ground state is in some doubt; see the notes after the results.", "structure": {"cell": {"a": 4.71, "b": 18.678, "c": 7.322}, "sites": [["Ba", "4a", 0, 0.1974, 0], ["Yb", "4a", 0, 0.0194, 0.302], ["Cd", "4a", 0, 0.4055, 0.1324], ["Sb", "4a", 0, 0.165, 0.5118], ["Sb", "4a", 0, 0.4418, 0.5235]], "relaxed_in": "r²SCAN+rVV10", "starting_structure": "a calculated one from the Materials Project"}, "values": {"mean_charges_e": {"Ba": 1.31, "Yb": 1.35, "Cd": 0.09, "Sb": -1.37}, "charges_of_unlike_sites_e": {"Sb1": -1.3, "Sb2": -1.44}, "mean_basin_volumes_Å3": {"Ba": 30.3, "Yb": 18.6, "Cd": 24.4, "Sb": 43.9}}, "ground_state": {"method": "r²SCAN+rVV10", "program": "our DFT code", "energy_above_hull_meV_per_atom": 0, "magnetic_order": "none"}, "notes_on_the_results": {"notes": ["The remaining notes are on the crystal's structure and ground state.", "r²SCAN puts ytterbium's filled 4f states too high, which often closes a gap. In that functional the crystal's electrons nearly fill whole bands, so the real one may well be a semiconductor.", "Spin–orbit coupling takes the ground state's density of states at the Fermi level from 0.26 to 3.45 per eV per atom. So large a change may come from a sharp peak, and is then unreliable."]}, "run_times": {"this_property": ["Our DFT code, r²SCAN+rVV10 single point with Bader charges (10 atoms, 360 k-points): 46 s on 16 vCPUs (AMD EPYC)."]}}